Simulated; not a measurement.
{"formula": "CsNa(BF4)2", "space_group": "R-3", "property": "spin–orbit splittings at the band edges", "method": {"name": "r²SCAN with spin–orbit coupling", "program": "dft", "known_error": "In our tests on 11 semiconductors with no atom heavier than tellurium, r²SCAN's split-off energies were typically 5% under the measured ones (in Carrier and Wei, arXiv:cond-mat/0403409), while its gaps are usually too narrow, and its spin splittings have had only one test against measurement (Sakano et al., arXiv:1205.3005)."}, "notes": ["The bands, and so the gap, were made self-consistent with spin–orbit coupling, with no atom moved.", "The crystal has an inversion, which with time reversal keeps every level twofold, so no band's spins are split.", "The remaining notes are on the crystal's structure and ground state.", "The gap of a halide in r²SCAN is typically 25 to 35% too narrow, by our tests."], "values": {"r²SCAN_gap_without_the_coupling_eV": 8.86, "r²SCAN_gap_with_the_coupling_eV": 8.83, "valence_top_at": "Γ", "conduction_bottom_at": "Γ", "valence_spin_splitting_meV": 0, "valence_spin_splitting_coefficient_α_eV_Å": 0, "conduction_spin_splitting_meV": 0, "conduction_spin_splitting_coefficient_α_eV_Å": 0}, "structure": {"cell": {"a": 5.218, "c": 23.284}, "sites": [["Cs", "3a", 0, 0, 0], ["Na", "3b", 0, 0, 0.5], ["B", "6c", 0, 0, 0.2425], ["F", "6c", 0, 0, 0.3031], ["F", "18f", 0.0317, 0.2686, 0.2234]], "relaxed_in": "r²SCAN", "starting_structure": "a calculated one, made by putting other elements into a structure from the Materials Project or the Crystallography Open Database and relaxing it with the learned potential PET-OMat"}, "ground_state": {"method": "r²SCAN", "program": "dft", "energy_above_hull_meV_per_atom": 5, "magnetic_order": "none"}, "notes_on_the_results": {"notes": ["Without the coupling, neither edge is a threefold level that lies clear of the other bands, so no split-off energy is given."]}, "run_times": {"this_property": ["r²SCAN+SOC single point with band energies (12 atoms, 49 k-points, with a search for the band edges over many further k-points): 8 s on 16 vCPUs (AMD EPYC)."]}}